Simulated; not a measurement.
{"formula": "MgNiPdGa", "space_group": "F-43m", "property": "optical response and colour of a metal", "method": {"name": "r²SCAN", "program": "dft", "known_error": "In our tests on 21 metals, its reflectance near 633 nm missed the measured one by 4 percentage points in the median, but by 19 to 28 in copper, TiN and AuAl₂, and in an earlier test by 38 in VN."}, "notes": ["The spectrum is that of independent particles, without local fields or spin–orbit coupling. The free electrons' damping isn't calculated, but taken as 0.1 eV. The transitions between bands are smeared by 0.1 eV, and their lifetimes, which would smooth peaks and dips, are left out.", "A reflectance is a flat surface's at normal incidence, and the colour is that of its mirror reflection in daylight. They and ε are means over polarisations. The film is free-standing and has that mean ε, and the sunlight is AM1.5G. The sphere is far smaller than the wavelength, and a value for a range is a mean over photon energy. The dip is the lowest clear local minimum from 390 to 750 nm, and its place is only rough.", "The lowest plasmon is taken as the first energy at which ε₁ rises through zero with an ε₂ under 2, or under 5 if that zero is sharp. The strongest peak of energy loss can lie far higher. Over 8 eV ε₁ often grazes zero, so the plasmon can be many eV wide, and another zero could have counted. Its energy hasn't been tested against measurement."], "values": {"unscreened_plasma_energy_of_free_electrons_eV": 7.09, "lowest_plasmon_eV": 15.28, "interband_onset_eV": null, "reflectance_percent": {"450 nm": 47, "550 nm": 47, "633 nm": 50, "650 nm": 53}, "permittivity_at_633_nm": {"ε1": -3.3, "ε2": 8.8}, "dip_in_reflectance": {"wavelength_nm": 390, "reflectance_percent": 35}, "interband_ε2": {"0.5 eV": 15, "0.75 eV": 5.7, "1 eV": 5.0, "1.25 eV": 6.9, "1.5 eV": 8.3, "2 eV": 8.4, "3 eV": 7.3, "5 eV": 7.0}, "plasmonic_quality_−ε1/ε2_at_633_nm": 0.37, "colour_CIELAB": {"L*": 74, "a*": -1, "b*": 1, "C*": 1}, "sunlight_absorbed_by_an_opaque_piece_percent": 34, "daylight_through_a_10_nm_film_percent": 38, "absorption_of_a_small_sphere_in_water_um2_per_um3": {"400 to 700 nm": 26, "700 to 1350 nm": 6.7}, "mean_interband_ε2_from_800_to_2500_nm": 7.0}, "structure": {"cell": {"a": 6.042}, "sites": [["Mg", "4a", 0, 0, 0], ["Ni", "4c", 0.25, 0.25, 0.25], ["Pd", "4d", 0.75, 0.75, 0.75], ["Ga", "4b", 0.5, 0.5, 0.5]], "relaxed_in": "r²SCAN", "starting_structure": "a calculated one from the Open Quantum Materials Database"}, "ground_state": {"method": "r²SCAN", "program": "dft", "energy_above_hull_meV_per_atom": 85, "magnetic_order": "none"}, "notes_on_the_results": {"notes": ["The mean ε₁ first rises through zero at 3.05 eV, but with an ε₂ of 7.5 that is too damped to count as a plasmon. The lowest zero that is sharp, or has little loss, is the plasmon at 15.28 eV.", "Up to 8 eV, the mean ε₂ of the transitions between bands has local peaks of 12 at 2.4 eV and 10 at 3.5 eV. It is already over 1 at 0.3 eV, the lowest energy that is looked at, so no onset is given. A clear window, in which it stays under 1 just above the plasmon, is looked for only where the plasmon lies under 5 eV.", "Between 0.5 and 5 eV, a small sphere of it in water absorbs with its most prominent peak at 2.96 eV, where its cross-section for each volume is 37 μm² per μm³ and ε is −0.83 + 7.6i. By 5 eV that cross-section has risen further, to 61. The sphere's plasmon needs ε₁ near −3.5 and a small ε₂."]}, "run_times": {"this_property": ["r²SCAN single point with independent-particle optics (4 atoms, 10×10×10 k-mesh, 59 bands, k·p interpolation between the k-points): 30 s on 4 vCPUs (AMD EPYC)."]}}